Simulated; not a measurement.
{"formula": "BaCa2La", "space_group": "P4/mmm", "property": "plasma frequency and Fermi velocity", "method": {"name": "r²SCAN", "program": "The DFT code and BoltzTraP2 26.3.1", "known_error": "In our tests on 28 metals, its plasma frequencies missed the measured ones by 13% in the median and were mostly too high, most of all in the magnets Fe and FeSn, at 1.7 and 2.6 times the measured."}, "notes": ["BoltzTraP2 interpolated the bands from 6750 irreducible k-points. The sums over the Fermi surface are at 300 K, without spin–orbit coupling, averaged over magnetic domains. The plasma frequency is Drude's, unscreened. All electrons are taken to have one mean free path λ, which isn't calculated. Correlations that make electrons heavier are left out.", "These are the figures of the magnetic order that is given, and can change much with that order."], "caution": "Some of these results are doubtful; see the notes after them.", "values": {"plasma_frequency_eV": 1.4, "rms_fermi_velocity_1e5_m_per_s": 1.99, "resistivity_times_mean_free_path_1e-16_ohm_m2": 53.4, "lowest_plasma_frequency_eV": 0.98, "highest_plasma_frequency_eV": 1.57, "resistivity_times_mean_free_path_along_best_axis_1e-16_ohm_m2": 43.4, "resistivity_times_mean_free_path_along_worst_axis_1e-16_ohm_m2": 98.3}, "structure": {"cell": {"a": 4.344, "c": 9.926}, "sites": [["Ba", "1a", 0, 0, 0], ["Ca", "2h", 0.5, 0.5, 0.2803], ["La", "1b", 0, 0, 0.5]], "relaxed_in": "r²SCAN", "starting_structure": "a calculated one from the Alexandria database"}, "ground_state": {"method": "r²SCAN", "program": "dft", "energy_above_hull_meV_per_atom": 65, "magnetic_order": "antiferromagnetic"}, "notes_on_the_results": {"notes": ["Those differ slightly, which adds to the error of any difference between the runs, and can by itself fail a check.", "The plasma frequency is 1.57 eV in the ab plane and 0.98 along c, with a root mean square of 1.40. On their own k-mesh, these sums have 0.89 states per eV and atom at the Fermi level.", "The resistivity times λ is 43.4 × 10⁻¹⁶ Ω m² in the ab plane and 98.3 along c, with a harmonic mean of 53.4.", "The remaining notes are on the crystal's structure and ground state.", "Only some starts reach its moments, and DFT often gives such a metal moments that the real one lacks, so this one's may not be real.", "In its magnetic order, a distortion strains the crystal by up to 1.0% and shifts atoms by up to 0.02 Å, which is averaged out in the structure that is given."]}, "run_times": {"this_property": ["r²SCAN single point with band energies, 40 runs (16 atoms, 288 k-points, spin-polarised): from 2.1 min (bands at 28 k-points) to 7.4 min (bands at 675 k-points) on 16 vCPUs, summing to 3.7 h.", "r²SCAN single point with band energies, 26 runs (16 atoms, 288 k-points, spin-polarised): from 21 min (bands at 633 k-points) to 35 min (bands at 675 k-points) on 16 vCPUs, summing to 11 h.", "BoltzTraP2, band interpolation and Boltzmann transport, 6 runs (16 atoms): from 4 s (38 bands, 153 irreducible k-points) to 54 s (38 bands, 2,533 irreducible k-points) on 4 vCPUs, summing to 90 s.", "BoltzTraP2, band interpolation and Boltzmann transport (16 atoms, 38 bands, 6,750 irreducible k-points): 3.2 min on 32 vCPUs (AMD EPYC).", "Together these used 237 vCPU-hours."]}}